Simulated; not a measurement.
{"formula": "ScHf2Zr4Ti", "space_group": "P4/mmm", "property": "plasma frequency and Fermi velocity", "method": {"name": "r²SCAN", "program": "The DFT code and BoltzTraP2 26.3.1", "known_error": "In our tests on 28 metals, its plasma frequencies missed the measured ones by 13% in the median and were mostly too high, most of all in the magnets Fe and FeSn, at 1.7 and 2.6 times the measured."}, "notes": ["BoltzTraP2 interpolated the bands from 288 irreducible k-points. The sums over the Fermi surface are at 300 K, without spin–orbit coupling. The plasma frequency is Drude's, unscreened. All electrons are taken to have one mean free path λ, which isn't calculated. Correlations that make electrons heavier are left out."], "structure": {"cell": {"a": 4.471, "c": 8.949}, "sites": [["Sc", "1a", 0, 0, 0], ["Hf", "1b", 0, 0, 0.5], ["Hf", "1c", 0.5, 0.5, 0], ["Zr", "4i", 0, 0.5, 0.2574], ["Ti", "1d", 0.5, 0.5, 0.5]], "relaxed_in": "r²SCAN", "starting_structure": "a calculated one from the Alexandria database"}, "values": {"plasma_frequency_eV": 4.09, "rms_fermi_velocity_1e5_m_per_s": 3.07, "resistivity_times_mean_free_path_1e-16_ohm_m2": 9.76, "lowest_plasma_frequency_eV": 4.08, "highest_plasma_frequency_eV": 4.09, "resistivity_times_mean_free_path_along_best_axis_1e-16_ohm_m2": 9.21, "resistivity_times_mean_free_path_along_worst_axis_1e-16_ohm_m2": 11.1}, "ground_state": {"method": "r²SCAN", "program": "dft", "energy_above_hull_meV_per_atom": 117, "magnetic_order": "none"}, "notes_on_the_results": {"notes": ["The plasma frequency is 4.09 eV in the ab plane and 4.08 along c, with a root mean square of 4.09. On their own k-mesh, these sums have 1.52 states per eV and atom at the Fermi level.", "The resistivity times λ is 9.21 × 10⁻¹⁶ Ω m² in the ab plane and 11.1 along c, with a harmonic mean of 9.76."]}, "run_times": {"this_property": ["r²SCAN single point with band energies, 2 runs (8 atoms, 294 k-points): 27 s (bands at 56 k-points) and 32 s (bands at 126 k-points) on 4 vCPUs (Intel Xeon).", "r²SCAN single point with band energies, 3 runs (8 atoms, 294 k-points): from 7 s (bands at 288 k-points) to 17 s (bands at 320 k-points) on 16 vCPUs, summing to 38 s.", "BoltzTraP2, band interpolation and Boltzmann transport, 3 runs (8 atoms, 14 bands): from 5 s (288 irreducible k-points) to 8 s (126 irreducible k-points) on 4 vCPUs, summing to 21 s.", "Together these used 15 vCPU-minutes."]}}